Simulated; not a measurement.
{"formula": "KNaNdTaO5", "space_group": "P4/nmm", "property": "self-trapping of a carrier as a small polaron", "of": {"carrier": "electron"}, "method": {"name": "r²SCAN supercell at one k-point, searched from several distortions in PBEsol, with the carrier's self-interaction avoided by taking its energy from an orbital of the distorted, neutral cell and its forces from a run with a twentieth of it, and corrected for the cell's size", "program": "VASP 6.6.1, with our DFT code for the permittivities, and pydefect 0.10.1 for the correction", "known_error": "In 34 cases in oxides and halides, of which only three were free holes, it agreed with measurement on whether a carrier traps itself."}, "notes": ["The supercell has 72 atoms, and its images lie 11.5 Å apart. In that cell, at one mean-value k-point, away from Γ, VASP relaxed three starting distortions with PBEsol, and then with r²SCAN the lowest that stayed localised. In r²SCAN, at that k-point, the undistorted cell's lowest empty orbital is 37% on Nd, 29% on O, 24% on Ta and 8% on K, counting only what lies within spheres about the atoms, which would miss much of it if it is s-like. The electron's level is the energy of the lowest empty orbital of the distorted, neutral cell.", "The remaining notes are on the crystal's structure and ground state.", "Nd is calculated as trivalent, with its 4f electrons held in the core, so their moment and levels are left out. Its PAW file is pslibrary's, regenerated with an added f projector that was set by agreement with VASP.", "The gap in r²SCAN is usually too narrow, but the 4f levels that are left out, above all Pr's and Tb's, can really lie inside a wide gap, and make the real one narrower still.", "The ground state's values with spin–orbit coupling are our DFT code's without it, plus the changes that VASP finds in r²SCAN, since our DFT code can't add it with our PAW files that hold 4f electrons in the core."], "caution": "Some of these results are doubtful; see the notes after them.", "structure": {"origin_choice": 2, "cell": {"a": 5.742, "c": 8.246}, "sites": [["K", "2a", 0.75, 0.25, 0], ["Na", "2c", 0.25, 0.25, 0.2409], ["Nd", "2b", 0.75, 0.25, 0.5], ["Ta", "2c", 0.25, 0.25, 0.7431], ["O", "2c", 0.25, 0.25, 0.9664], ["O", "8j", 0.0201, 0.0201, 0.6726]], "relaxed_in": "r²SCAN", "starting_structure": "a calculated one from the Materials Project"}, "values": {"trapping_energy_eV": null}, "ground_state": {"method": "r²SCAN", "program": "our DFT code", "energy_above_hull_meV_per_atom": 0, "magnetic_order_without_4f_moments": "none"}, "notes_on_the_results": {"notes": ["The numbers below aren't settled, and the electron may not be trapped at all, since it is spread over many atoms, and bound only by the correction for the cell's size.", "The electron traps itself, and gains 0.25 eV over a free one at the conduction-band bottom. Its level lies 1.18 eV below that edge, and the distortion costs 0.93 eV of that. But little of this electron lies on any one atom. Beside defects, such electrons came out up to 1 eV deeper than in HSE06, so it may really be free.", "20% of its orbital is on one Ta, with 32% in all on four Nd and 7% on one O nearby. The Ta's 5 bonds to O, of 1.85 to 1.96 Å, lengthen by between 0.01 and 0.04 Å.", "These energies already include pydefect's correction for the cell's small size, mostly for the ions' polarisation beyond it. It lowers the electron's energy by 0.40 eV and deepens its level by 0.81 eV, but those parts depend on the supercell, and only the totals belong to the crystal. The correction uses a high-frequency permittivity of 3.1 to 3.3 by axis, and a static permittivity of 11.9 to 12.9 by axis.", "Other starting structures left the electron on a single Ta (one with 5 O neighbours) but with another distortion, 0.32 eV higher in PBEsol. Spin–orbit coupling is left out, which on Ta could change the trapping energy by a tenth of an eV or more. The 4f shell of Nd is frozen, so the electron can't go into it here. If it does in the real crystal, it is trapped more deeply.", "Hopping barrier: not settled, since at a hop's midpoint the carrier spreads too far for this cell to show whether it is still bound."]}, "run_times": {"this_property": ["Our DFT code, r²SCAN single point (18 atoms, 36 k-points): 5 s on 4 vCPUs (AMD EPYC).", "Our DFT code, r²SCAN DFPT Γ-point phonons, permittivity and Born charges with their ground state (18 atoms, 36 k-points): 2.6 min on 16 vCPUs (AMD EPYC).", "pydefect, finite-size charge corrections, 4 runs: 2 to 4 s each on 4 vCPUs (Intel Xeon), summing to 11 s."]}}